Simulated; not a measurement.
{"material": "Ir(111) on YF₃(001) (β-YF₃ structure)", "family": "metal films on oxides and halides", "design": {"metal": "Ir(111)", "substrate": "YF3(001)"}, "interface": "Ir(111) on YF₃(001) (β-YF₃ structure)", "metal_structure": "fcc", "model": "A clean film on a clean face, at 0 K. It is strained to a common cell with at least six of its atoms to a layer, and never to a smaller one or a multiple of that, even where the two lattices match, so it usually meets the face at many different sites. The work of adhesion is the work to part them, or twice the metal's surface energy if that is less. The contact angle follows from it by the Young–Dupré equation.", "method": "r²SCAN+rVV10 with PAW at 450 eV, in the DFT code. The learned potential PET-MAD searched for the face's reconstruction and the film's placing, and DFT relaxed the lowest that it found, with the ceramic's lower half held and the film's outer layers rigid. There is no dipole correction. Each material's crystal and surface energy, and an insulator's band edges, were calculated once beforehand, and aren't among this design's timed runs.", "check_against_measurements": {"summary": "The work of adhesion was compared with published wetting, mostly read at second hand (Harding 1970, Ogino 1973, Li 1992, Gladkikh 2015, and others). Nearly all is of liquid drops, whose works were divided by 0.78, the median ratio of the liquids' measured tensions to the calculated surface energies. On 46 pairs, changes were 0.73 J/m² off, against 0.84 for predicting none, but changes of substrate alone were no better than predicting none, and Fe, Co and Ni on silica came out about 1 J/m² too low. So the least change is supported only for a change of metal. A single contact angle, fitted to all pairs, does better, at 0.60. Pairs that reacted in the laboratory were left out, though some are allowed here, such as Ti on MgO. The angle was not scored, and the height and the barrier are unchecked. Three pairs that were found later, on Y₂O₃ and BaTiO₃, were missed by 0.4 to 0.6 J/m², and leave those figures nearly as they are. Only 16 of the listed crystals were compared, so the rest are unchecked, as are films of Sb, Bi and compounds.", "properties": {"work of adhesion": {"bar": "missed, with an error in a change of 0.73 J/m² where at most 0.45 was allowed, and 73% of signs right where 80% were needed", "least_change_taken_as_resolved": "0.8 J/m²"}}, "failed": {"a work of adhesion's change between two substrates": "an error in a change of 0.68 J/m², against a bar of 0.45 and 0.60 for predicting no change"}}, "work_of_adhesion_J_per_m2": 0.69, "work_to_part_J_per_m2": 0.69, "work_to_part_before_sides_relax_J_per_m2": 0.96, "work_to_part_by_PET_MAD_J_per_m2": 0.45, "given_back_as_sides_relax_J_per_m2": {"film": 0.02, "ceramic": 0.25}, "contact_angle_degrees": 140, "metal_surface_energy_J_per_m2": 2.91, "ceramic_surface_energy_mean_of_both_faces_J_per_m2": 1.05, "first_layer_above_highest_ceramic_atom_angstrom": 2.23, "first_layer_to_nearest_ceramic_atom": {"Ir–F": {"least_angstrom": 2.16, "mean_angstrom": 3.04, "film_atoms": 14, "film_atoms_near_the_least": 3, "near_means_within_angstrom": 0.35}, "Ir–Y": {"least_angstrom": 2.97, "mean_angstrom": 3.67, "film_atoms": 14, "film_atoms_near_the_least": 2, "near_means_within_angstrom": 0.35}}, "in_the_top_angstrom_of_a_cell_of_the_bare_face": "3 F and 1 Y", "area_angstrom2": 87.0, "film_principal_strains": [0.0245, -0.0467], "angle_as_laid_between_film_shortest_in_plane_bond_and_face_shortest_repeat_degrees": 10.2, "k_mesh": [4, 2, 1], "electron_barrier_with_HSE06_edges_eV": 5.1, "ceramic_HSE06_gap_on_its_mesh_eV": 10.32, "barrier_range_over_the_middle_atoms_eV": 1.13, "barrier_definition": "The bulk's HSE06 conduction edge, lined up on the electrostatic potential at the slab's middle atoms, less the slab's r²SCAN+rVV10 Fermi level. The range is the span of those atoms' line-ups. That span is between single sites of a thin, relaxed slab, and isn't the mean's error. In 173 test designs the innermost atoms alone moved the mean by at most about 0.25 eV.", "bulk_HSE06_and_r2SCAN_edges_seconds_on_16_CPUs": 31, "crystals": ["YF₃ is indexed in Pnma, with a = 6.364 Å, b = 6.838 Å, c = 4.347 Å, as DFT relaxed it. It started from the Crystallography Open Database's entry 4124705, which PET-MAD relaxed first."], "structure_relaxed_by_PET_MAD": {"cell_angstrom": [[0.0, 6.838, 0.0], [-12.729, 0.0, 0.0], [0.0, 0.0, 28.17]], "elements": ["F", "F", "F", "F", "F", "F", "Y", "Y", "Y", "Y", "F", "F", "F", "F", "F", "F", "F", "F", "F", "F", "F", "F", "Y", "Y", "Y", "Y", "F", "F", "F", "F", "F", "F", "F", "F", "F", "F", "F", "F", "Y", "Y", "Y", "Y", "F", "F", "F", "F", "F", "F", "F", "F", "F", "F", "F", "F", "Y", "Y", "Y", "Y", "F", "F", "F", "F", "F", "F", "Ir", "Ir", "Ir", "Ir", "Ir", "Ir", "Ir", "Ir", "Ir", "Ir", "Ir", "Ir", "Ir", "Ir", "Ir", "Ir", "Ir", "Ir", "Ir", "Ir", "Ir", "Ir", "Ir", "Ir", "Ir", "Ir", "Ir", "Ir", "Ir", "Ir", "Ir", "Ir", "Ir", "Ir", "Ir", "Ir", "Ir", "Ir", "Ir", "Ir", "Ir", "Ir", "Ir", "Ir", "Ir", "Ir", "Ir", "Ir", "Ir", "Ir", "Ir", "Ir", "Ir", "Ir", "Ir", "Ir"], "positions_angstrom": [[-3.843, 3.184, 5.501], [-10.208, 3.184, 5.501], [-3.842, 0.232, 5.5], [-10.207, 0.232, 5.5], [-6.093, 5.128, 6.167], [-12.457, 5.128, 6.167], [-2.383, 1.709, 6.3], [-8.748, 1.709, 6.3], [-3.988, 5.128, 6.665], [-10.352, 5.128, 6.665], [-0.283, 1.709, 6.825], [-6.647, 1.709, 6.825], [-2.026, 3.858, 6.897], [-8.39, 3.858, 6.897], [-2.026, 6.398, 6.897], [-8.39, 6.398, 6.897], [-5.208, 3.779, 8.04], [-11.573, 3.779, 8.04], [-5.208, 6.478, 8.039], [-11.573, 6.478, 8.039], [-3.347, 1.71, 8.199], [-9.711, 1.71, 8.199], [-0.738, 5.129, 8.245], [-7.102, 5.129, 8.245], [-5.532, 1.71, 8.853], [-11.897, 1.71, 8.853], [-3.043, 5.129, 8.955], [-9.408, 5.129, 8.955], [-1.056, 2.987, 9.094], [-7.421, 2.987, 9.094], [-1.056, 0.432, 9.094], [-7.421, 0.432, 9.094], [-4.209, 2.986, 10.28], [-10.568, 2.986, 10.259], [-4.224, 0.425, 10.281], [-10.555, 0.43, 10.258], [-6.151, 5.096, 10.438], [-12.492, 5.152, 10.41], [-2.335, 1.705, 10.533], [-8.697, 1.704, 10.569], [-3.896, 5.115, 11.095], [-10.322, 5.134, 11.004], [-0.092, 1.732, 11.133], [-6.505, 1.69, 11.167], [-1.987, 3.804, 11.304], [-8.474, 3.851, 11.365], [-2.012, 6.418, 11.218], [-8.451, 6.404, 11.442], [-5.144, 3.83, 12.567], [-11.496, 3.899, 12.531], [-5.195, 6.358, 12.531], [-11.431, 6.392, 12.567], [-3.358, 1.684, 12.531], [-9.734, 1.718, 12.543], [-0.764, 5.198, 12.648], [-7.089, 5.038, 12.691], [-5.437, 1.665, 13.118], [-11.818, 1.74, 13.104], [-2.868, 5.164, 13.195], [-9.01, 5.037, 13.777], [-0.793, 3.206, 13.74], [-7.229, 2.956, 13.544], [-0.835, 0.43, 13.447], [-7.155, 0.231, 13.776], [-4.464, 6.468, 16.066], [-3.575, 10.87, 16.075], [-2.666, 8.418, 16.085], [-7.18, 6.975, 16.024], [-6.267, 4.513, 16.1], [-5.352, 8.918, 16.107], [-9.964, 7.455, 16.078], [-9.033, 5.018, 15.964], [-8.124, 9.408, 16.079], [-12.648, 7.921, 16.122], [-11.741, 5.492, 16.069], [-10.843, 9.888, 16.069], [-14.496, 5.992, 16.106], [-13.564, 10.382, 16.009], [-4.14, 7.967, 18.286], [-3.237, 5.523, 18.283], [-2.316, 9.924, 18.26], [-6.874, 8.458, 18.271], [-5.974, 6.017, 18.256], [-5.044, 10.415, 18.301], [-9.584, 8.946, 18.261], [-8.681, 6.498, 18.224], [-7.79, 10.905, 18.264], [-12.319, 9.434, 18.27], [-11.41, 6.987, 18.29], [-10.486, 4.553, 18.264], [-14.151, 7.477, 18.295], [-13.233, 5.024, 18.243], [-3.822, 9.463, 20.457], [-2.913, 7.02, 20.457], [-2.004, 4.578, 20.457], [-6.55, 9.951, 20.457], [-5.641, 7.509, 20.457], [-4.732, 5.066, 20.457], [-9.277, 10.44, 20.457], [-8.368, 7.997, 20.457], [-7.459, 5.555, 20.457], [-12.005, 10.928, 20.457], [-11.096, 8.486, 20.457], [-10.187, 6.043, 20.457], [-13.823, 8.974, 20.457], [-12.914, 6.532, 20.457], [-4.428, 6.532, 22.67], [-3.519, 10.928, 22.67], [-2.61, 8.486, 22.67], [-7.156, 7.02, 22.67], [-6.247, 4.578, 22.67], [-5.338, 8.974, 22.67], [-9.884, 7.509, 22.67], [-8.974, 5.066, 22.67], [-8.065, 9.463, 22.67], [-12.611, 7.997, 22.67], [-11.702, 5.555, 22.67], [-10.793, 9.951, 22.67], [-14.43, 6.043, 22.67], [-13.52, 10.44, 22.67]]}, "structure_relaxed_by_DFT": {"cell_angstrom": [[0.0, 6.838, 0.0], [-12.729, 0.0, 0.0], [0.0, 0.0, 28.17]], "elements": ["F", "F", "F", "F", "F", "F", "Y", "Y", "Y", "Y", "F", "F", "F", "F", "F", "F", "F", "F", "F", "F", "F", "F", "Y", "Y", "Y", "Y", "F", "F", "F", "F", "F", "F", "F", "F", "F", "F", "F", "F", "Y", "Y", "Y", "Y", "F", "F", "F", "F", "F", "F", "F", "F", "F", "F", "F", "F", "Y", "Y", "Y", "Y", "F", "F", "F", "F", "F", "F", "Ir", "Ir", "Ir", "Ir", "Ir", "Ir", "Ir", "Ir", "Ir", "Ir", "Ir", "Ir", "Ir", "Ir", "Ir", "Ir", "Ir", "Ir", "Ir", "Ir", "Ir", "Ir", "Ir", "Ir", "Ir", "Ir", "Ir", "Ir", "Ir", "Ir", "Ir", "Ir", "Ir", "Ir", "Ir", "Ir", "Ir", "Ir", "Ir", "Ir", "Ir", "Ir", "Ir", "Ir", "Ir", "Ir", "Ir", "Ir", "Ir", "Ir", "Ir", "Ir", "Ir", "Ir", "Ir", "Ir"], "positions_angstrom": [[-3.843, 3.184, 5.501], [-10.208, 3.184, 5.501], [-3.842, 0.232, 5.5], [-10.207, 0.232, 5.5], [-6.093, 5.128, 6.167], [-12.457, 5.128, 6.167], [-2.383, 1.709, 6.3], [-8.748, 1.709, 6.3], [-3.988, 5.128, 6.665], [-10.352, 5.128, 6.665], [-0.283, 1.709, 6.825], [-6.647, 1.709, 6.825], [-2.026, 3.858, 6.897], [-8.39, 3.858, 6.897], [-2.026, 6.398, 6.897], [-8.39, 6.398, 6.897], [-5.208, 3.779, 8.04], [-11.573, 3.779, 8.04], [-5.208, 6.478, 8.039], [-11.573, 6.478, 8.039], [-3.347, 1.71, 8.199], [-9.711, 1.71, 8.199], [-0.738, 5.129, 8.245], [-7.102, 5.129, 8.245], [-5.532, 1.71, 8.853], [-11.897, 1.71, 8.853], [-3.043, 5.129, 8.955], [-9.408, 5.129, 8.955], [-1.056, 2.987, 9.094], [-7.421, 2.987, 9.094], [-1.056, 0.432, 9.094], [-7.421, 0.432, 9.094], [-4.207, 2.992, 10.263], [-10.566, 2.993, 10.237], [-4.228, 0.428, 10.265], [-10.551, 0.433, 10.24], [-6.163, 5.096, 10.415], [-12.499, 5.166, 10.384], [-2.338, 1.708, 10.532], [-8.698, 1.713, 10.562], [-3.907, 5.12, 11.089], [-10.326, 5.145, 10.996], [-0.083, 1.741, 11.098], [-6.5, 1.687, 11.126], [-1.99, 3.806, 11.293], [-8.49, 3.873, 11.345], [-2.029, 6.413, 11.182], [-8.461, 6.412, 11.45], [-5.164, 3.838, 12.532], [-11.521, 3.906, 12.476], [-5.226, 6.37, 12.493], [-11.445, 6.401, 12.536], [-3.383, 1.693, 12.5], [-9.757, 1.729, 12.501], [-0.775, 5.221, 12.614], [-7.101, 5.038, 12.691], [-5.461, 1.678, 13.1], [-11.829, 1.758, 13.089], [-2.886, 5.183, 13.157], [-9.017, 5.044, 13.785], [-0.804, 3.252, 13.722], [-7.288, 2.929, 13.438], [-0.873, 0.47, 13.345], [-7.175, 0.225, 13.775], [-4.425, 6.463, 16.025], [-3.542, 10.862, 16.031], [-2.634, 8.406, 16.039], [-7.145, 6.957, 15.987], [-6.221, 4.495, 16.033], [-5.313, 8.911, 16.036], [-9.931, 7.45, 16.024], [-9.007, 5.004, 15.944], [-8.093, 9.395, 16.018], [-12.621, 7.908, 16.053], [-11.721, 5.486, 16.018], [-10.807, 9.881, 16.017], [-14.451, 5.976, 16.044], [-13.539, 10.361, 15.983], [-4.114, 7.95, 18.236], [-3.208, 5.511, 18.223], [-2.288, 9.911, 18.204], [-6.849, 8.449, 18.203], [-5.951, 6.006, 18.199], [-5.019, 10.401, 18.249], [-9.557, 8.934, 18.207], [-8.653, 6.492, 18.168], [-7.758, 10.894, 18.193], [-12.297, 9.421, 18.213], [-11.383, 6.976, 18.237], [-10.46, 4.538, 18.198], [-14.124, 7.469, 18.235], [-13.208, 5.022, 18.195], [-3.797, 9.45, 20.41], [-2.888, 7.008, 20.41], [-1.979, 4.565, 20.41], [-6.525, 9.938, 20.41], [-5.615, 7.496, 20.41], [-4.706, 5.054, 20.41], [-9.252, 10.427, 20.41], [-8.343, 7.984, 20.41], [-7.434, 5.542, 20.41], [-11.98, 10.915, 20.41], [-11.07, 8.473, 20.41], [-10.161, 6.031, 20.41], [-13.798, 8.961, 20.41], [-12.889, 6.519, 20.41], [-4.403, 6.519, 22.624], [-3.494, 10.915, 22.624], [-2.585, 8.473, 22.624], [-7.131, 7.008, 22.624], [-6.222, 4.565, 22.624], [-5.312, 8.961, 22.624], [-9.858, 7.496, 22.624], [-8.949, 5.054, 22.624], [-8.04, 9.45, 22.624], [-12.586, 7.984, 22.624], [-11.677, 5.542, 22.624], [-10.768, 9.938, 22.624], [-14.404, 6.031, 22.624], [-13.495, 10.427, 22.624]]}, "run_times": ["search of a film's placings with PET-MAD (120 atoms): 95 s on 16 vCPUs (AMD EPYC).", "r²SCAN+rVV10 relaxation of a slab, 5 runs (56 to 120 atoms): 23 to 470 s each on 16 vCPUs (AMD EPYC).", "r²SCAN+rVV10 levels of a slab (120 atoms): 81 s on 16 vCPUs (AMD EPYC)."]}